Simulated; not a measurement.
{"formula": "C8H16Au2N8Pt", "space_group": "P-1", "property": "orbital make-up of the electronic states", "method": {"name": "r²SCAN+rVV10, with Löwdin's projections of the states", "program": "our DFT code", "known_error": "In our tests on 61 crystals, our DFT code and VASP agreed within 0.05 eV on a centre and 1 point on a share nine times in ten, but another choice of orbitals often changes a share by 10 to 60% of itself, and typically moves a centre by 0.1 eV, or by 0.3 for an early metal's d and 0.7 for a metal's p."}, "notes": ["Our DFT code projects the states on free atoms' orbitals, made orthogonal by Löwdin's method, and our own script averages over energy, so counts and shares are approximate.", "A shell's centre is the mean energy of the middle 80% of its filled states, over all its element's atoms, and its marks are the means around their 10% and 90% points. Its count includes its share of the bonds, so a formally empty shell has one too.", "Energies are from the valence-band top, and states are counted down to −12 eV. A shell may have gaps between its marks, so its centre is a mean and needn't be a level. Weight in a distant band can pull a mark far out, and the centre too.", "The shares of the highest filled and the lowest empty state are means over any states that are degenerate with them. Those within 0.3 eV can differ, since a flatter band nearby can outweigh that state.", "These states are calculated without spin–orbit coupling, which would split Au 5d and Pt 5d.", "The remaining notes are on the crystal's structure and ground state.", "With spin–orbit coupling a gap in r²SCAN+rVV10 is usually too narrow, so it needn't be nearer the real one than the gap without."], "caution": "Some of these results are doubtful; see the notes after them.", "values": {"filled_shells": {"Pt 5d": {"electrons_per_atom": 8.5, "centre_eV": -2.76, "lower_mark_eV": -6.9, "upper_mark_eV": -1.6}, "Au 5d": {"electrons_per_atom": 9.5, "centre_eV": -3.88, "lower_mark_eV": -6.7, "upper_mark_eV": -2.8}, "C 2p": {"electrons_per_atom": 2.7, "centre_eV": -5.97, "lower_mark_eV": -9.6, "upper_mark_eV": -3.7}, "N 2p": {"electrons_per_atom": 3.8, "centre_eV": -5.86, "lower_mark_eV": -9.6, "upper_mark_eV": -3.3}, "H 1s": {"electrons_per_atom": 0.6, "centre_eV": -7.38, "lower_mark_eV": -11.1, "upper_mark_eV": -4.2}}, "shares_within_0.3_eV_of_the_valence_band_top_percent": {"Pt 5d": 47, "Au 5d": 22, "N 2p": 5, "C 2p": 3, "H 1s": 1, "the rest": 22}, "shares_within_0.3_eV_of_the_conduction_band_bottom_percent": {"C 2p": 30, "N 2p": 24, "H 1s": 3, "Pt 5d": 1, "the rest": 41}, "shares_of_the_highest_filled_state_percent": {"Pt 5d": 48, "Au 5d": 23, "N 2p": 6, "C 2p": 3, "the rest": 20}, "shares_of_the_lowest_empty_state_percent": {"C 2p": 31, "N 2p": 24, "H 1s": 3, "the rest": 42}}, "structure": {"cell": {"a": 6.246, "b": 6.871, "c": 8.928, "alpha": 87.69, "beta": 78.49, "gamma": 74.81}, "sites": [["Pt", "1a", 0, 0, 0], ["Au", "1d", 0.5, 0, 0], ["Au", "1h", 0.5, 0.5, 0.5], ["C", "2i", 0.0435, 0.8165, 0.2964], ["C", "2i", 0.1545, 0.9998, 0.6725], ["C", "2i", 0.3367, 0.3523, 0.3975], ["C", "2i", 0.403, 0.2781, 0.9279], ["N", "2i", 0.0674, 0.7497, 0.136], ["N", "2i", 0.1113, 0.8518, 0.7926], ["N", "2i", 0.2384, 0.2688, 0.336], ["N", "2i", 0.3369, 0.4402, 0.8836], ["H", "2i", -0.0136, 0.793, 0.768], ["H", "2i", 0.0208, 0.6956, 0.3756], ["H", "2i", 0.0463, 0.3322, 0.8683], ["H", "2i", 0.1738, 0.936, 0.559], ["H", "2i", 0.1998, 0.8553, 0.3045], ["H", "2i", 0.2238, 0.6558, 0.0983], ["H", "2i", 0.2494, 0.7328, 0.793], ["H", "2i", 0.3122, 0.0364, 0.6797]], "relaxed_in": "r²SCAN+rVV10", "starting_structure": "a measured one from the Crystallography Open Database"}, "ground_state": {"method": "r²SCAN+rVV10", "program": "our DFT code", "energy_above_hull_meV_per_atom": 173, "magnetic_order": "none"}, "notes_on_the_results": {"notes": ["What a shell has below the lowest energy that is counted, as in the 2s bands of N, O and F, is left out, so its count can be short. That limit may run through a band here, so the marks and centres of H 1s may depend on it.", "The rest of the states lies in shells that aren't named, such as most elements' outer s, or in no orbital, as between the atoms. At the conduction-band bottom it is so large that the named shells are a poor description. Most metals' empty p shells aren't projected on, so their neighbours' counts and shares take in part of that weight.", "The remaining notes are on the crystal's structure and ground state.", "In our tests on crystals of molecules, so narrow a gap in r²SCAN+rVV10 was typically 25 to 40% narrower than HSE06's."]}, "run_times": {"this_property": ["Our DFT code, r²SCAN+rVV10 single point with density of states (35 atoms, 60 k-points, 630-point k-mesh for the density of states): 65 s on 16 vCPUs (AMD EPYC)."]}}